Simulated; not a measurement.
{"formula": "BiInBr4", "space_group": "C2/c", "property": "point defect", "of": {"defect": "Br vacancy", "site": ["Br", "8f", 0.1571, 0.1999, 0.1844]}, "method": {"name": "r²SCAN+rVV10 supercell at one k-point, searched from several starting structures in PBEsol, corrected for its size, and set against HSE06's band edges", "program": "VASP 6.6.1, with our DFT code for the band edges and the permittivity, and pydefect 0.10.1 for the correction", "known_error": "Seven anion vacancies' levels were 0.6 eV from measured ones on average; formation energies were 0.5 eV off for Schottky and Frenkel pairs, nearly all in halides, and a like calculation of neutral oxygen vacancies was 0.8 eV off."}, "notes": ["Charges from +1 to −3 were calculated, in a supercell of 48 atoms whose images lie 10.7 Å apart. There, at one mean-value k-point, away from Γ, VASP relaxed 16 defect structures with PBEsol, and then, with r²SCAN+rVV10, the best at each charge that the defect held. A relaxation stops, often at its first step in the second functional, once it is predicted to gain under 4 meV more in the first or 8 meV in the second, and that gain is counted. One that runs out of steps may have up to 50 meV left. The size correction (after Kumagai and Oba) uses a static permittivity of 11 to 22 by axis. Of two sites it is on the one that is lowest at a charge of +1, by 0.34 eV in PBEsol. Its other charges were started only there, and on another site its levels may differ.", "Only the nearest neighbours are listed, so longer bonds may be left out.", "The remaining notes are on the crystal's structure and ground state.", "Without spin–orbit coupling, the gap in r²SCAN+rVV10 of a compound of Pb, Bi or Po can be far wider than the real one, as it is in PbTe and Bi₂Te₃.", "With spin–orbit coupling a gap in r²SCAN+rVV10 is usually too narrow, so it needn't be nearer the real one than the gap without."], "caution": "Some of these results are doubtful; see the notes after them.", "values": {"stable_charges": null, "transition_levels": null, "formation_energy_with_fermi_level_at_valence_band_top_eV": null, "formation_energy_with_fermi_level_in_mid_gap_eV": null}, "structure": {"cell": {"a": 10.674, "b": 15.405, "c": 6.968, "beta": 130.38}, "sites": [["Bi", "4e", 0, 0.075, 0.25], ["In", "4e", 0, 0.357, 0.25], ["Br", "8f", 0.2264, 0.0544, 0.7912], ["Br", "8f", 0.1571, 0.1999, 0.1844]], "relaxed_in": "r²SCAN+rVV10", "starting_structure": "a calculated one from the Alexandria database"}, "ground_state": {"method": "r²SCAN+rVV10", "program": "our DFT code", "energy_above_hull_meV_per_atom": 100, "magnetic_order": "none"}, "notes_on_the_results": {"notes": ["The band edges are HSE06's, by our DFT code, 2.4 eV apart. Aligned by the mean electrostatic potential, HSE06's valence-band top lies 0.22 eV below r²SCAN+rVV10's, and its conduction-band bottom 0.15 eV above r²SCAN+rVV10's, whose gap is 2.05 eV with the supercell's settings. These values leave out spin–orbit coupling, which narrows the ground state's gap by 0.67 eV. Unless it is said below, a deep level stays put while those edges move, so its depth changes by that edge's shift.", "The defect's levels aren't settled, since at a charge of −3 the whole cell rearranged. Started from the same rearrangement, the perfect supercell gains nothing that matters in PBEsol, so the rearrangement is the defect's own, and reaches too far for this cell.", "The study goes on without counting those runs of the defect, so none of the numbers below is settled. That leaves no calculated state at a charge of −3, though one there may be stable. It may lie far lower, so any formation energy below may be far too high, and any charge beyond those that were calculated is a guess. As the Fermi level rises through the gap, the defect's charge goes from +1 to −1, then −2. (+1/−1) lies 1.03 eV above the valence-band top and 1.39 eV below the conduction-band bottom. It takes more than one electron at once (negative U), and there the charge 0 lies 0.17 eV higher. (−1/−2) lies 1.85 eV above the valence-band top and 0.57 eV below the conduction-band bottom. A missing state could only deepen the donor level.", "At a charge of +1, one Br atom nearby moves 1.0 Å, to lie between two empty sites, and then has 2 Bi at 2.87 to 3.50 Å and 2 In at 3.18 to 3.22 Å, while one other Br atom moves 0.7 Å towards the site. At a charge of −1, one In atom nearby moves 1.9 Å towards the site, and then has 5 Br at 3.13 to 3.60 Å and 1 Bi at 3.48 Å. At a charge of −2, with one unpaired electron and 76% of the atoms' spin on one Bi, one In atom nearby moves 2.3 Å towards the site, and then has 4 Br at 3.03 to 3.64 Å and 1 Bi at 3.48 Å.", "Formation energy, not settled: 0.58 eV with the Fermi level in mid-gap (−0.27 eV at the valence-band top and −1.20 eV at the conduction-band bottom), under the conditions of growth that favour the defect most, with a chemical potential, counted from the element at 0 K, of −1.09 eV for Br, in equilibrium with elemental Bi and solid BiBr₃ from the Materials Project. Where the energy is below zero, the defect would form until it had moved the Fermi level. These energies put the crystal 100 meV per atom above its competing phases of other formulas, so it is taken as level with them, which narrows the chemical potentials' range or fixes them.", "At a charge of +1 the defect can capture an electron from the conduction-band bottom, which frees 1.22 eV. Its luminescence isn't settled, since its levels aren't, so these numbers are only for information. The atoms then move, by 16.0 amu^½ Å in mass-weighted distance, and give 1.12 eV to phonons, so the emission peaks at 0.09 eV. Of that relaxation, 0.20 eV is the correction for the cell's size, mostly for the ions' polarisation beyond it. The motion and its forces are only those within the cell. By the forces that set off that motion, the phonons' mean energy is 10 meV, and so the Huang–Rhys factor is 107. That makes the band 0.25 eV wide at half its height in the cold, and 0.57 eV at 300 K. The two states' parabolas cross 0.00 eV up, which is the classical barrier to capture without light. Any error in HSE06's gap passes into these energies. This capture is at the level (+1/0), 1.21 eV above the valence-band top and 1.22 eV below the conduction-band bottom. That isn't among the levels above, since the state at a charge of 0 misses being stable by 0.17 eV where it comes nearest. In that state, with one unpaired electron and 77% of the atoms' spin on one Bi, its nearest Bi (at first 2.78 Å away) moves about 0.25 Å inwards, and its 2 nearest In (at first 3.14 to 3.32 Å away) move by up to 0.4 Å outwards and 0.1 Å inwards.", "At a charge of +1 and −3 at least one starting structure didn't settle, or rearranged the whole cell, and is left out. At a charge of −2 the defect has more electrons than its kind usually holds. The extra electrons may be trapped on the host's atoms beside it, and no run shows whether they would be lower if trapped far away.", "These further numbers aren't settled. A state at a charge of −3 isn't counted, since the whole cell rearranged. If it is counted, then by r²SCAN+rVV10's own states, at +1, 0, −1, −2 and −3, (−1/−3) lies 0.78 eV below the conduction-band bottom.", "The remaining notes are on the crystal's structure and ground state.", "The crystal's relaxation moved far from the starting structure."]}, "run_times": {"this_property": ["Our DFT code, r²SCAN single point, 2 runs (12 atoms): 8 s (24 k-points) and 17 s (96 k-points) on 4 vCPUs (Intel Xeon).", "Our DFT code, r²SCAN single point with band energies (12 atoms, 24 k-points, bands at 66 k-points): 16 s on 16 vCPUs (Intel Xeon).", "Our DFT code, r²SCAN single point with band energies, 2 runs (12 atoms): 11 s (24 k-points, bands at 10 k-points) and 12 s (45 k-points, bands at 4 k-points) on 4 vCPUs (Intel Xeon).", "Our DFT code, HSE06 single point with band energies (12 atoms, 24 k-points, bands at 1 k-point): 98 s on 16 vCPUs (Intel Xeon).", "Our DFT code, r²SCAN DFPT Γ-point phonons, permittivity and Born charges with their ground state (12 atoms, 32 k-points, further k-points of its own for the field's response): 48 s on 16 vCPUs (Intel Xeon).", "Our DFT code, r²SCAN DFPT Γ-point phonons with their ground state (12 atoms, 144 k-points): 2.5 min on 16 vCPUs (Intel Xeon).", "pydefect, finite-size charge corrections, 18 runs: 2 to 3 s each on 4 vCPUs, summing to 38 s.", "Its runs, timed or not, include those on the perfect crystal, and any on an element, but not those behind its hull of competing phases."]}}